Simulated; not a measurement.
{"formula": "EuCl2F", "space_group": "C2/c", "property": "magnetic ground state among collinear orders", "method": {"name": "r²SCAN", "program": "dft", "known_error": "On compounds whose moments are Eu's in our tests, it told rightly whether a magnet has a net moment or is an antiferromagnet in 40 of 65, gave a net moment to 25 of the 51 antiferromagnets, and gave moments to all 6 that have no magnetic order. Its competing phases and elements may have used any of our builds. Put on one zero, their energies agreed within 0.13 meV per atom in nine of ten, but about one magnetic run in fifty ended in another state."}, "notes": ["The moments are spins alone, and a site's is that within a sphere whose radius is about 0.4 of its atom's shortest bond.", "r²SCAN puts Eu's filled 4f levels too high, which narrows the gap of a compound of divalent Eu or closes it, and its volume can be 5% too small. It also binds trivalent Eu too weakly, by about 0.6 eV for each Eu atom beyond its usual error, in our test against measurement.", "Beside the open 4f shell of trivalent Ce, Eu or Yb, the gap in r²SCAN usually opens at the 4f levels, and was 4 to 8 times too narrow in our tests on five oxides."], "caution": "Some of these results are doubtful; see the notes after them.", "values": {"magnetic_order": "ferromagnetic", "kind_of_order_is_decided_in_this_method": false, "net_moment_μB_per_formula_unit": 6.0, "magnetisation_T": 0.8, "site_moments_μB": {"Eu": 5.98, "Cl": -0.09}, "list_of_orders": [{"order": "parallel spins", "energy_meV_per_magnetic_atom": 0}, {"order": "spins opposed in none of the Eu–Eu pairs at 4.44 Å, all at 4.66 Å, half at 4.68 Å and half at 5.44 Å", "energy_meV_per_magnetic_atom": 1.0}, {"order": "spins opposed in half of the Eu–Eu pairs at 4.44 Å, half at 4.66 Å, half at 4.68 Å and none at 5.44 Å", "energy_meV_per_magnetic_atom": 1.6}, {"order": "spins opposed in half of the Eu–Eu pairs at 4.44 Å, half at 4.66 Å, none at 4.68 Å and half at 5.44 Å", "energy_meV_per_magnetic_atom": 2.2}, {"order": "spins opposed in all of the Eu–Eu pairs at 4.44 Å, all at 4.66 Å, all at 4.68 Å and none at 5.44 Å", "energy_meV_per_magnetic_atom": 2.5}]}, "structure": {"cell": {"a": 9.138, "b": 5.915, "c": 6.905, "beta": 110.25}, "sites": [["Eu", "4e", 0, 0.2356, 0.25], ["Cl", "8f", 0.1901, 0.4798, 0.6015], ["F", "4a", 0, 0, 0]], "relaxed_in": "r²SCAN", "starting_structure": "a calculated one, made by putting other elements into a structure from the Materials Project or the Crystallography Open Database and relaxing it with the learned potential PET-OMat"}, "ground_state": {"method": "r²SCAN", "program": "dft", "energy_above_hull_meV_per_atom": 31}, "notes_on_the_results": {"notes": ["By their coarse meshes of k-points, the list's energies can be several meV off.", "Its Eu has a moment of about 6 μB, which marks it as trivalent, or nearly so. The real trivalent ion has no moment in its ground state, since its orbital moment, which is left out here, cancels its spin. r²SCAN also puts its one empty majority-spin 4f level at or just above the Fermi level, which closes any real gap or makes it far too narrow.", "The magnetic order is undecided, since the lowest states are too close to rank with confidence. One of them has opposed spins and no net moment, and the values are for another. The pairs that F bridges at over 140° are Eu–F–Eu at 4.44 Å (180°).", "This is the lowest state found from ten collinear starts. The list's distances and energies, per Eu, are from rougher runs with fewer k-points, on the structure relaxed from parallel spins. With the full k-points, and relaxed only where that promised a gain, the best other state of short period (spins opposed in half of the pairs at 4.44 Å, half at 4.66 Å, none at 4.68 Å and half at 5.44 Å) lies 2.2 meV per Eu higher. An order that turns over less often, as with two layers up and two down, or unevenly, as with one spin in four, lies closer to parallel spins, at +1.0 meV per Eu with the full k-points, but isn't counted as the best other state. At least one more order whose period is longer than the shortest in its direction lies closer too, and isn't counted either. The list leaves out further states, from +2.3 up."]}}